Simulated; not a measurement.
{"formula": "AgCu4(PO4)3", "space_group": "C2/c", "property": "magnetic ground state among collinear orders", "method": {"name": "r²SCAN+U (U = 3 eV on Cu)", "program": "dft", "known_error": "It can choose the wrong order, or give one to a crystal that really has none, and on three antiferromagnets of divalent Cu in our tests, r²SCAN with a U made the strongest coupling 1.3 to 1.9 times the measured one. Its competing phases and elements may have used any of our builds. Put on one zero, their energies agreed within 0.13 meV per atom in nine of ten, but about one magnetic run in fifty ended in another state."}, "notes": ["The moments are spins alone, and a site's is that within a sphere whose radius is about 0.4 of its atom's shortest bond.", "A label such as Cu1 counts that element's sites, in the structure's order.", "In our tests on ten oxides and oxychlorides of divalent Cu, the gap in r²SCAN with a U missed measured ones by 0.4 eV on average, and was from 1.0 too narrow to 0.4 too wide.", "Where Cu is beyond divalent, the gap and the moments can be false: r²SCAN with a U gave both to LaCuO₃, whose films are paramagnetic metals (Wang et al., arXiv:2504.07369, 2025)."], "caution": "Some of these results are doubtful; see the notes after them.", "values": {"magnetic_order": "antiferromagnetic", "kind_of_order_is_decided_in_this_method": true, "net_moment_μB_per_formula_unit": 0.0, "site_moments_μB": {"Cu1": [0.68, -0.68], "Cu2": [0.76, -0.76], "Cu3": [0.76, -0.76], "O4": [0.03, -0.03], "O5": [0.03, -0.03], "O6": [0.05, -0.05]}, "list_of_orders": [{"order": "the ground state's order (spins opposed in all of the Cu1–Cu2 pairs at 2.93 Å, none of the Cu3–Cu3 pairs at 3.29 Å, all of the Cu2–Cu3 pairs at 3.34 Å, all of the Cu1–Cu1 pairs at 3.56 Å and all of the Cu1–Cu3 pairs at 3.58 Å)", "energy_meV_per_magnetic_atom": -21}, {"order": "spins opposed in all of the Cu1–Cu2 pairs at 2.93 Å, none of the Cu3–Cu3 pairs at 3.29 Å, none of the Cu2–Cu3 pairs at 3.34 Å, none of the Cu1–Cu1 pairs at 3.56 Å and all of the Cu1–Cu3 pairs at 3.58 Å", "energy_meV_per_magnetic_atom": -18.5}, {"order": "spins opposed in all of the Cu1–Cu2 pairs at 2.93 Å, all of the Cu3–Cu3 pairs at 3.29 Å, all of the Cu2–Cu3 pairs at 3.34 Å, none of the Cu1–Cu1 pairs at 3.56 Å and all of the Cu1–Cu3 pairs at 3.58 Å", "energy_meV_per_magnetic_atom": -18.3}, {"order": "parallel spins", "energy_meV_per_magnetic_atom": 0}]}, "structure": {"cell": {"a": 12.029, "b": 12.098, "c": 7.126, "beta": 119.53}, "sites": [["Ag", "4e", 0, 0.0168, 0.25], ["Cu", "4e", 0, 0.4948, 0.25], ["Cu", "4e", 0, 0.7376, 0.25], ["Cu", "8f", 0.2244, 0.162, 0.6502], ["P", "4e", 0, 0.279, 0.25], ["P", "8f", 0.2324, 0.1138, 0.1164], ["O", "8f", 0.0462, 0.2089, 0.4521], ["O", "8f", 0.098, 0.3677, 0.2559], ["O", "8f", 0.1246, 0.3891, 0.8368], ["O", "8f", 0.1486, 0.1619, 0.8877], ["O", "8f", 0.1852, 0.0035, 0.6185], ["O", "8f", 0.2277, 0.1835, 0.2904]], "relaxed_in": "r²SCAN+U (U = 3 eV on Cu)", "starting_structure": "a guess, made by putting other elements into another crystal's structure, and relaxing or resizing it with learned potentials"}, "ground_state": {"method": "r²SCAN+U", "program": "dft", "energy_above_hull_meV_per_atom": 12}, "notes_on_the_results": {"notes": ["By their coarse meshes of k-points, the list's energies can be several meV off.", "Spins are opposed in all of the Cu1–Cu2 pairs at 2.94 Å and in none of the Cu3–Cu3 pairs at 3.29 Å.", "This is the lowest state found from 58 collinear starts. The list's distances and energies, per Cu, are from rougher runs with fewer k-points, on the structure relaxed from parallel spins. With the two compared states relaxed and with the full k-points, this state lies 22 meV per Cu below parallel spins. The list leaves out further states, from −18.1 up.", "The electrons with a U may settle in several states, and this is the lowest that a search found in this cell."]}}